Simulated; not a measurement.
{"formula": "Ca3SbP", "space_group": "P2_1/c", "property": "Mössbauer parameters", "of": {"nucleus": "121Sb"}, "method": {"name": "r²SCAN+rVV10", "program": "dft", "known_error": "In our tests its isomer shifts missed 16 measured ones by 0.5 mm/s on average, and its quadrupole couplings missed 83 measured ones of various elements, three of them Sb's, by 10% in the median."}, "notes": ["The parameters are for atoms at rest. Velocities are for the γ ray of 37.13 keV. The coupling is eQVzz, for the ground level's tabulated quadrupole moment Q of −543 mb (Stone, IAEA, INDC(NDS)-0833, 2021).", "The isomer shift is against InSb, from the density at the nucleus by a straight line that is fitted to the measured shifts of 16 sites. In our tests that line put InSb itself at +0.47 mm/s, and not at zero. How well it ranks similar crystals hasn't been tested.", "Spin–orbit coupling is left out, which can move the gradients at and beside Sb. In our tests it moved some heavy elements' by next to nothing, and Bi's in Bi₂Se₃ by over half.", "The remaining notes are on the crystal's structure and ground state.", "The gap in r²SCAN+rVV10 is typically 20 to 30% too narrow, by our tests."], "caution": "The crystal's structure or ground state is in some doubt; see the notes after the results.", "structure": {"cell": {"a": 8.396, "b": 9.374, "c": 7.645, "beta": 111.68}, "sites": [["Ca", "4e", 0.0029, 0.0875, 0.2971], ["Ca", "4e", 0.2786, 0.0965, 0.0703], ["Ca", "4e", 0.3544, 0.7051, 0.9712], ["Sb", "4e", 0.3516, 0.0776, 0.6953], ["P", "4e", 0.1098, 0.656, 0.6033]], "relaxed_in": "r²SCAN+rVV10", "starting_structure": "a calculated one from the Alexandria database"}, "values": {"sites": {"Sb": {"isomer_shift_mm_per_s": 1.48, "quadrupole_coupling_mm_per_s": 1.53, "Vzz_1e21_V_per_m2": -3.5, "asymmetry": 0.56, "Vzz_axis": "at 43° to its shortest bond (to Ca)"}}}, "ground_state": {"method": "r²SCAN+rVV10", "program": "dft", "energy_above_hull_meV_per_atom": 29, "magnetic_order": "none"}, "notes_on_the_results": {"notes": ["By Löwdin's projections, Sb's valence shell holds 1.58 s and 4.28 p electrons, of which the p orbital along the axis of Vzz holds 1.44 electrons, and the two across it 1.42 each on average. These counts move charge from anions to cations, so they compare only between sites with like neighbours, and to about 0.03 electron. In our tests an imbalance of under 0.2 electron followed the gradient poorly. In a few test crystals an s electron was worth about −19 mm/s of shift, and a p electron +1.", "The remaining notes are on the crystal's structure and ground state.", "The crystal lies 29 meV per atom above another structure of this formula, one from Alexandria in space group Pnma."]}, "run_times": {"this_property": ["r²SCAN+rVV10 single point with electric field gradients (20 atoms, 72 k-points): 8 s on 16 vCPUs (AMD EPYC).", "r²SCAN+rVV10 single point (20 atoms, 72 k-points): 30 s on 16 vCPUs (Intel Xeon).", "Together these used 10 vCPU-minutes."]}}